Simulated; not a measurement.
{"formula": "V4Ga2C", "space_group": "Fd-3m", "property": "relaxed structure and formation energy", "method": {"name": "r²SCAN", "program": "dft", "known_error": "On magnetic metals in our tests, it missed measured formation enthalpies by 0.08 eV per atom and volumes by 2% on average. Its competing phases and elements may have used any of our builds. Put on one zero, their energies agreed within 0.13 meV per atom in nine of ten, but about one magnetic run in fifty ended in another state."}, "notes": ["A learned potential took the relaxation's first steps, and DFT finished it. No distortion of lower symmetry was looked for, except any that an order of spins or orbitals brings, so the crystal may be unstable against one.", "The hull is built from a list of measured and predicted phases of these elements, in the same method. Most of those were relaxed by a learned potential and then loosely by DFT, which in a few left the potential's cell as it was.", "In our tests the cohesive energies of 22 transition metals missed by 0.4 eV per atom on average, and a compound carries its elements' errors in proportion.", "The states at the Fermi level are averaged over about 0.1 eV.", "A label such as V1 counts that element's sites, in the structure's order.", "The formation energy is relative to bcc V, α-Ga and graphite.", "Our list of phases has no other structure of this formula, so none was compared."], "caution": "Some of these results are doubtful; see the notes after them.", "values": {"formation_energy_eV_per_atom": -0.364, "energy_above_hull_meV_per_atom": 93, "cohesive_energy_eV_per_atom": 4.93, "band_gap_eV": 0.0, "states_at_fermi_level_per_eV_per_atom": 0.36, "unenhanced_sommerfeld_coefficient_mJ_per_K2_per_mol_of_atoms": 0.84, "density_g_per_cm3": 6.82, "volume_Å3_per_atom": 12.36, "magnetic_order": "antiferromagnetic", "kind_of_order_is_decided_in_this_method": true, "net_moment_μB_per_formula_unit": 0.0, "dimensions_of_bonding": 3, "is_polar": false, "nearest_neighbours_Å": {"V–C": 2.12, "V–Ga": 2.48}, "neighbours": {"V1": "6 Ga at 2.48 Å and 6 V at 2.80 Å [icosahedron]", "V2": "2 C at 2.12 Å (136° apart), 4 Ga (2 at 2.51 and 2 at 2.77 Å) and 10 V (2 at 2.80, 4 at 2.91 and 4 at 3.09 Å)", "Ga": "9 V (3 at 2.48, 3 at 2.51 and 3 at 2.77 Å) and 3 Ga at 2.93 Å", "C": "6 V at 2.12 Å [CV₆ octahedron, angles 87 to 93°]"}, "lowest_mixture_of_other_formulas": [{"formula": "V2GaC", "space_group": "P6_3/mmc", "share_of_atoms": 0.571, "formation_energy_eV_per_atom": -0.586, "structure_is_from": "the Materials Project"}, {"formula": "V3Ga", "space_group": "Fm-3m", "share_of_atoms": 0.286, "formation_energy_eV_per_atom": -0.278, "structure_is_from": "our own calculations"}, {"formula": "VGa", "space_group": "P4/mmm", "share_of_atoms": 0.143, "formation_energy_eV_per_atom": -0.301, "structure_is_by_analogy": true}], "energy_above_that_mixture_meV_per_atom": 93}, "structure": {"origin_choice": 2, "cell": {"a": 11.144}, "sites": [["V", "16c", 0, 0, 0], ["V", "48f", 0.4289, 0.125, 0.125], ["Ga", "32e", 0.2181, 0.2181, 0.2181], ["C", "16d", 0.5, 0.5, 0.5]], "relaxed_in": "r²SCAN", "before_relaxation": {"source": "a calculated one from the Alexandria database", "space_group": "Fd-3m", "origin_choice": 2, "cell": {"a": 11.205}, "sites": [["V", "16c", 0, 0, 0], ["V", "48f", 0.4277, 0.125, 0.125], ["Ga", "32e", 0.2186, 0.2186, 0.2186], ["C", "16d", 0.5, 0.5, 0.5]]}}, "notes_on_the_results": {"notes": ["DFT often gives a metal weak moments that the real one lacks, so this one's may not be real.", "In its magnetic order, a distortion shifts atoms by up to 0.05 Å, which is averaged out in the structure that is given."]}, "run_times": {"relaxation_and_ground_state": ["The learned potential PET-OMat, first guess at the structure, which DFT may not use (28 atoms): 13 s on 4 vCPUs (Intel Xeon).", "r²SCAN single point, 15 runs: from 10 s (28 atoms, 5×5×5 k-mesh, light settings) to 7.9 min (56 atoms, 64 k-points, spin-polarised, light settings) on 4 vCPUs, summing to 33 min.", "r²SCAN single point (56 atoms, 64 k-points, spin-polarised, light settings): 6 s on one H100 GPU.", "r²SCAN single point (56 atoms, 216 k-points, spin-polarised): 3.5 min on 16 vCPUs (AMD EPYC).", "r²SCAN relaxation, 3 runs (28 atoms): from 29 s (4×4×4 k-mesh, 6 steps) to 44 s (5×5×5 k-mesh, 8 steps) on 4 vCPUs (Intel Xeon), summing to 1.8 min.", "r²SCAN relaxation (56 atoms, 64 k-points, spin-polarised, 8 steps): 12 s on one H100 GPU.", "r²SCAN single point with band energies (56 atoms, 216 k-points, bands at 58 k-points, spin-polarised): 5.7 min on 16 vCPUs (AMD EPYC).", "Together these used 4.8 vCPU-hours and 19 s of an H100."]}}